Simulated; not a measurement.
{"formula": "La2NiTiS5", "space_group": "Cmc2_1", "property": "magnetic moments under pressure", "method": {"name": "r²SCAN, from cells of slightly less and more volume with the shape and atoms relaxed, at 0 K", "program": "dft", "known_error": "In our tests of r²SCAN on three strongly magnetic metals, the net moment's fall with pressure was within 12% of the measured one in two of them, but three times too small in YFe₂, and in 29 crystals whose d ln m/d ln V was 1 or more, another meta-GGA found no magnetic order in half, and typically differed by a factor of two in the rest."}, "caution": "Some of these results are doubtful; see the notes after them.", "values": {"log_moment_slope_with_log_volume": null, "hydrostatic_bulk_modulus_GPa": 80.4}, "structure": {"cell": {"a": 3.813, "b": 16.635, "c": 11.475}, "sites": [["La", "4a", 0, 0.1162, 0], ["La", "4a", 0, 0.1258, 0.3777], ["Ni", "4a", 0, 0.4246, 0.2507], ["Ti", "4a", 0, 0.1847, 0.6827], ["S", "4a", 0, 0.0474, 0.6518], ["S", "4a", 0, 0.294, 0.0339], ["S", "4a", 0, 0.3048, 0.3272], ["S", "4a", 0, 0.3446, 0.6859], ["S", "4a", 0, 0.4994, 0.413]], "relaxed_in": "r²SCAN", "starting_structure": "a calculated one from the Alexandria database"}, "ground_state": {"method": "r²SCAN", "program": "dft", "energy_above_hull_meV_per_atom": 18, "magnetic_order": "ferrimagnetic", "kind_of_order_is_decided_in_this_method": false}, "notes_on_the_results": {"notes": ["With 2% less and more volume (steps of 0.02 in ln V), and the shape and atoms relaxed, in the same magnetic order, the pressure changes by +1.67 and −1.55 GPa, which is a bulk modulus of 80.4 GPa. Each 1% of volume changes a by 0.29%, b by 0.41% and c by 0.30%.", "The integral of the spin density's size, which is 0.09 μB per atom, changes by −58.91% when squeezed and by +33.44% when stretched. Those make no single slope, as where the spin state changes. The squeezed side alone gives a d ln m/d ln V of 29.46 and the stretched side 16.72, and neither counts as a result.", "The remaining notes are on the crystal's structure and ground state.", "The magnetic order is undecided, since the lowest states are too close to rank with confidence. DFT often gives a metal weak moments that the real one lacks, so this one's may not be real.", "The ground state's bands, in r²SCAN, touch or overlap only slightly, and that functional can close a real gap."]}, "run_times": {"this_property": ["r²SCAN relaxation in a fixed cell, 7 runs (18 atoms, 270 k-points, spin-polarised): from 3.4 min (3 steps) to 7.1 min (5 steps) on 16 vCPUs (Intel Xeon), summing to 41 min."]}}